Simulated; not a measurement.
{"formula": "Pd2InTe", "space_group": "P2_1/c", "property": "plasma frequency and Fermi velocity", "method": {"name": "r²SCAN", "program": "The DFT code and BoltzTraP2 26.3.1", "known_error": "In our tests on 28 metals, its plasma frequencies missed the measured ones by 13% in the median and were mostly too high, most of all in the magnets Fe and FeSn, at 1.7 and 2.6 times the measured."}, "notes": ["BoltzTraP2 interpolated the bands from 3488 irreducible k-points. The sums over the Fermi surface are at 300 K, without spin–orbit coupling. The plasma frequency is Drude's, unscreened. All electrons are taken to have one mean free path λ, which isn't calculated. Correlations that make electrons heavier are left out."], "values": {"plasma_frequency_eV": 3.09, "rms_fermi_velocity_1e5_m_per_s": 5.27, "resistivity_times_mean_free_path_1e-16_ohm_m2": 28.6, "lowest_plasma_frequency_eV": 2.47, "highest_plasma_frequency_eV": 3.98, "resistivity_times_mean_free_path_along_best_axis_1e-16_ohm_m2": 18.5, "resistivity_times_mean_free_path_along_worst_axis_1e-16_ohm_m2": 39.7}, "structure": {"cell": {"a": 8.663, "b": 6.623, "c": 5.913, "beta": 98.31}, "sites": [["Pd", "4e", 0.1377, 0.2013, 0.0141], ["Pd", "4e", 0.339, 0.7083, 0.5816], ["In", "4e", 0.1024, 0.6014, 0.8171], ["Te", "4e", 0.36, 0.0705, 0.7677]], "relaxed_in": "r²SCAN", "starting_structure": "a calculated one from the Alexandria database"}, "ground_state": {"method": "r²SCAN", "program": "dft", "energy_above_hull_meV_per_atom": 9, "magnetic_order": "none"}, "notes_on_the_results": {"notes": ["The plasma frequency is 3.98 eV at 15° from the normal to the bc plane, 2.59 along b and 2.47 at 15° from c, with a root mean square of 3.09. On their own k-mesh, these sums have 0.28 states per eV and atom at the Fermi level.", "The resistivity times λ is 18.5 × 10⁻¹⁶ Ω m² at 13° from the normal to the bc plane, 39.2 at 13° from c and 39.7 along b, with a harmonic mean of 28.6."]}, "run_times": {"this_property": ["r²SCAN single point with band energies, 14 runs (16 atoms, 126 k-points): from 12 s (bands at 73 k-points) to 2.0 min (bands at 697 k-points) on 16 vCPUs, summing to 17 min.", "BoltzTraP2, band interpolation and Boltzmann transport, 4 runs (16 atoms): from 3 s (6 bands, 73 irreducible k-points) to 7 s (7 bands, 1,300 irreducible k-points) on 4 vCPUs (Intel Xeon), summing to 16 s.", "BoltzTraP2, band interpolation and Boltzmann transport (16 atoms, 7 bands, 3,488 irreducible k-points): 38 s on 32 vCPUs (AMD EPYC).", "Together these used 5.0 vCPU-hours."]}}